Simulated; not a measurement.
{"formula": "Sr5Zn2Bi", "space_group": "I4/mcm", "property": "Bader charges", "method": {"name": "r²SCAN, with Bader's analysis of an all-electron density by linearised augmented plane waves (LAPW), on the structure that was relaxed by PAW", "program": "The DFT code, after a first analysis in the DFT code", "known_error": "LAPW is used since a first analysis by PAW showed a very flat density between the atoms. There a small change of the density can create, remove or multiply the electrons outside the atoms, and the DFT code warns that even a small error or strain can change an atom's charge by over 1 e. We give no figure for LAPW's own error, and these values are for one functional, one volume and one k-mesh, and for its default basis. A larger basis can still change or remove a faint maximum."}, "notes": ["Sites are numbered by element in the order of the structure's list, and are given only where an element's atoms differ by 0.05 e or more.", "A Bader charge is not an oxidation state: in a salt it's usually smaller, and in an alloy it also counts how the atoms share the space.", "Our own script averages the atoms' charges, and gives any maximum of the density on a bond between two like atoms of a non-metal or metalloid to those atoms.", "Electrons between the atoms, as in an electride, count as an atom's unless the density has a maximum there.", "The values leave out spin–orbit coupling.", "The remaining notes are on the crystal's structure and ground state.", "r²SCAN can give a metal moments that are too large, or that the real one lacks, and can choose the wrong order."], "caution": "The crystal's structure or ground state is in some doubt; see the notes after the results.", "structure": {"cell": {"a": 8.464, "c": 16.22}, "sites": [["Sr", "4c", 0, 0, 0], ["Sr", "16l", 0.1715, 0.6715, 0.1434], ["Zn", "8h", 0.3919, 0.8919, 0], ["Bi", "4a", 0, 0, 0.25]], "relaxed_in": "r²SCAN", "starting_structure": "a calculated one from the Alexandria database"}, "values": {"mean_charges_e": {"Sr": 1.18, "Zn": -1.72, "Bi": -2.31}, "charges_of_unlike_sites_e": {"Sr1": 1.13, "Sr2": 1.19}, "mean_basin_volumes_Å3": {"Sr": 26.0, "Zn": 45.2, "Bi": 66.5}, "electrons_outside_the_atoms_per_formula_unit": 0.13}, "ground_state": {"method": "r²SCAN", "program": "dft", "energy_above_hull_meV_per_atom": null, "magnetic_order": "ferromagnetic", "kind_of_order_is_decided_in_this_method": false}, "notes_on_the_results": {"notes": ["The density has maxima away from the nuclei, whose 0.13 electrons per formula unit belong to no atom.", "No other run in this record confirms LAPW's figures.", "The LAPW run was spin-polarised, and its cell of 16 atoms ended with an absolute magnetisation of 3.93 μB, for the first analysis's 3.91. Its warning lost_moment compares with the moments that it began with.", "The remaining notes are on the crystal's structure and ground state.", "The magnetic order is undecided, since the lowest states are too close to rank with confidence."]}, "run_times": {"this_property": ["r²SCAN single point with Bader charges (16 atoms, 147 k-points, spin-polarised): 43 s on 16 vCPUs (AMD EPYC).", "r²SCAN all-electron LAPW single point with Bader charges (16 atoms, 147 k-points, spin-polarised): 7.4 min on 16 vCPUs (Intel Xeon).", "Together these used 2.2 vCPU-hours."]}}